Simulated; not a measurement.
{"formula": "ZnFeP2O7", "space_group": "P2_1/c", "property": "electric field gradients and quadrupole couplings", "method": {"name": "r²SCAN+U (U = 2.5 eV on Fe)", "program": "dft", "known_error": "In our tests on 74 crystals, none a known magnet or with a U, 83 quadrupole couplings lay typically 10% from the measured ones, but small ones can be far off, and in four salts with nearly degenerate d orbitals Fe's Mössbauer splittings were mostly 1.6 to 3 times too large."}, "notes": ["The gradients are for atoms at rest. Vzz is the tensor's principal value of largest size. A coupling is the size of eQVzz/h, for the isotope's tabulated quadrupole moment Q (Stone, IAEA, INDC(NDS)-0833, 2021). A site's number counts its element's sites in the structure's order.", "The gradients are those of the magnetic state, whose order, uneven filling of the orbitals or slight distortion can give a site a gradient or an asymmetry that the structure's symmetry forbids. Where it makes a site's atoms differ, the largest is given. An NQR line leaves out the hyperfine field of that order, which would split it.", "The remaining notes are on the crystal's structure and ground state.", "In our tests on oxides, the gap in r²SCAN with a U missed measured ones by 0.5 eV on average, and was about as often too wide as too narrow.", "r²SCAN+U can choose the wrong magnetic order, or give one to a crystal that really has none."], "caution": "The crystal's structure or ground state is in some doubt; see the notes after the results.", "structure": {"cell": {"a": 7.001, "b": 8.431, "c": 9.014, "beta": 112.34}, "sites": [["Zn", "4e", 0.1968, 0.0587, 0.3166], ["Fe", "4e", 0.2655, 0.0669, 0.8901], ["P", "4e", 0.0317, 0.7236, 0.969], ["P", "4e", 0.4373, 0.7355, 0.2571], ["O", "4e", 0.0126, 0.0901, 0.6532], ["O", "4e", 0.0493, 0.6149, 0.3978], ["O", "4e", 0.1249, 0.2312, 0.4505], ["O", "4e", 0.2485, 0.6749, 0.1005], ["O", "4e", 0.3806, 0.2394, 0.2966], ["O", "4e", 0.3872, 0.6052, 0.8067], ["O", "4e", 0.4661, 0.6061, 0.3821]], "relaxed_in": "r²SCAN+U (U = 2.5 eV on Fe)", "starting_structure": "a calculated one from the Materials Project"}, "values": {"sites": {"Zn": {"Vzz_1e21_V_per_m2": 7.31, "asymmetry": 0.07, "Vzz_axis": "at 85° to its shortest bond (to O)", "isotope": "67Zn", "quadrupole_coupling_size_MHz": 21.6, "highest_NQR_line_MHz": 6.46}, "Fe": {"Vzz_1e21_V_per_m2": 17.5, "asymmetry": 0.44}, "P1": {"Vzz_1e21_V_per_m2": 4.96, "asymmetry": 0.17}, "P2": {"Vzz_1e21_V_per_m2": 6.14, "asymmetry": 0.24}, "O1": {"Vzz_1e21_V_per_m2": 9.7, "asymmetry": 0.52, "isotope": "17O", "quadrupole_coupling_size_MHz": 6.01, "highest_NQR_line_MHz": 1.72}, "O2": {"Vzz_1e21_V_per_m2": 9.25, "asymmetry": 0.73, "isotope": "17O", "quadrupole_coupling_size_MHz": 5.72, "highest_NQR_line_MHz": 1.58}, "O3": {"Vzz_1e21_V_per_m2": 9.37, "asymmetry": 0.54, "isotope": "17O", "quadrupole_coupling_size_MHz": 5.8, "highest_NQR_line_MHz": 1.66}, "O4": {"Vzz_1e21_V_per_m2": 14.3, "asymmetry": 0.26, "isotope": "17O", "quadrupole_coupling_size_MHz": 8.87, "highest_NQR_line_MHz": 2.63}, "O5": {"Vzz_1e21_V_per_m2": 9.59, "asymmetry": 0.57, "isotope": "17O", "quadrupole_coupling_size_MHz": 5.93, "highest_NQR_line_MHz": 1.69}, "O6": {"Vzz_1e21_V_per_m2": 10.6, "asymmetry": 0.25, "isotope": "17O", "quadrupole_coupling_size_MHz": 6.58, "highest_NQR_line_MHz": 1.95}, "O7": {"Vzz_1e21_V_per_m2": 9.36, "asymmetry": 0.65, "isotope": "17O", "quadrupole_coupling_size_MHz": 5.79, "highest_NQR_line_MHz": 1.62}}}, "ground_state": {"method": "r²SCAN+U", "program": "dft", "energy_above_hull_meV_per_atom": 2, "magnetic_order": "antiferromagnetic"}, "notes_on_the_results": {"notes": ["Among the atoms of Zn, Vzz lies along 2 different directions.", "The remaining notes are on the crystal's structure and ground state.", "The electrons with a U may settle in several states, and this is the lowest that a search found in this cell."]}, "run_times": {"this_property": ["r²SCAN+U single point with electric field gradients (44 atoms, 72 k-points, spin-polarised): 3.1 min on 16 vCPUs (Intel Xeon)."]}}